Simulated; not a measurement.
{"formula": "Ca2MgSb2", "space_group": "Cmc2_1", "property": "Seebeck coefficient against doping and temperature", "of": {"carriers": "electrons"}, "method": {"name": "Boltzmann equation at a constant relaxation time, on HSE06's bands with spin–orbit coupling, as our own script fitted them to its levels and r²SCAN's", "program": "The DFT code and BoltzTraP2 26.3.1", "known_error": "In our tests on 16 doped crystals with gaps under 1 eV in r²SCAN, it missed 66 measured coefficients by 20 μV/K in the median, and nine in ten by under 70. Our checks add no k-points between the lines that a note describes, so a value can occasionally be off by several times what they show, above all where many bands cross near an edge, as in a supercell."}, "notes": ["Each mass is that of one parabolic band with as many electrons and the same conductivity or Seebeck coefficient. Those are of the electrons alone, and count the undoped crystal's own among them.", "The values without an axis are for grains of all orientations side by side.", "While one sign of carrier conducts, the coefficient depends on how the relaxation time changes with energy, and not on its length. The second set of values has scattering in proportion to the density of states, which in doped crystals missed measurements by more, nearly always falling short, and sometimes had the wrong sign.", "Doping only moves the Fermi level in the static crystal's bands, which is crude at 10²¹ per cm³. Phonon drag and polarons are left out, and whether the crystal can be so doped or so heated isn't calculated.", "The remaining notes are on the crystal's structure and ground state.", "Without spin–orbit coupling, a narrow gap in r²SCAN+rVV10 of a compound of Sb, Te, Hg or Tl can be too wide as well as too narrow.", "With spin–orbit coupling a gap in r²SCAN+rVV10 is usually too narrow, so it needn't be nearer the real one than the gap without."], "caution": "Some of these results are doubtful; see the notes after them.", "values": {"net_doping_per_cm3": [1e+18, 1e+19, 1e+20, 1e+21], "seebeck_coefficient_microvolt_per_K": {"300 K": [-382, -193, -58, null], "600 K": [-471, -277, -108, null], "900 K": [-503, -330, -151, null]}, "seebeck_coefficient_with_scattering_by_density_of_states_microvolt_per_K": {"300 K": [-337, -153, -34, null], "600 K": [-423, -230, -70, null], "900 K": [-451, -276, -99, null]}, "seebeck_coefficient_by_axis_microvolt_per_K": {"a": {"300 K": [-382, -193, -57, null], "600 K": [-471, -276, -107, null], "900 K": [-516, -327, -148, null]}, "b": {"300 K": [-384, -195, -61, null], "600 K": [-476, -282, -116, null], "900 K": [-489, -340, -164, null]}, "c": {"300 K": [-382, -193, -58, null], "600 K": [-472, -277, -110, null], "900 K": [-446, -333, -158, null]}}, "conductivity_over_relaxation_time_1e18_per_ohm_m_s": {"300 K": [0.096, 0.95, 8.8, null], "600 K": [0.092, 0.91, 8.5, null], "900 K": [0.091, 0.87, 8.1, null]}, "conductivity_over_relaxation_time_by_axis_1e18_per_ohm_m_s": {"a": {"300 K": [0.22, 2.1, 20, null], "600 K": [0.21, 2.1, 19, null], "900 K": [0.2, 1.9, 18, null]}, "b": {"300 K": [0.035, 0.35, 3.3, null], "600 K": [0.034, 0.34, 3.3, null], "900 K": [0.035, 0.33, 3.2, null]}, "c": {"300 K": [0.037, 0.37, 3.4, null], "600 K": [0.036, 0.35, 3.3, null], "900 K": [0.037, 0.34, 3.2, null]}}, "undoped_seebeck_coefficient_microvolt_per_K": {"600 K": -136, "900 K": -134}, "undoped_seebeck_coefficient_with_scattering_by_density_of_states_microvolt_per_K": {"600 K": null, "900 K": -133}, "undoped_seebeck_coefficient_by_axis_microvolt_per_K": {"a": {"600 K": -650, "900 K": -464}, "b": {"600 K": null, "900 K": null}, "c": {"600 K": 478, "900 K": 307}}, "undoped_conductivity_over_relaxation_time_1e18_per_ohm_m_s": {"600 K": 0.0008, "900 K": 0.023}, "undoped_conductivity_over_relaxation_time_by_axis_1e18_per_ohm_m_s": {"a": {"600 K": 0.0012, "900 K": 0.036}, "b": {"600 K": 0.00044, "900 K": 0.013}, "c": {"600 K": 0.00076, "900 K": 0.02}}, "undoped_carriers_of_each_sign_per_cm3": {"600 K": 5000000000000000.0, "900 K": 1.6e+17}, "fermi_level_above_the_conduction_band_bottom_eV": {"300 K": [-0.05, 0.02, 0.18, null], "600 K": [-0.15, -0.03, 0.16, null], "900 K": [-0.28, -0.1, 0.14, null]}, "conductivity_mass_in_electron_masses": {"300 K": [0.29, 0.3, 0.32, null], "600 K": [0.31, 0.31, 0.33, null], "900 K": [0.32, 0.33, 0.35, null]}, "seebeck_mass_in_electron_masses": {"300 K": [0.42, 0.42, 0.42, null], "600 K": [0.42, 0.42, 0.43, null], "900 K": [0.43, 0.43, 0.44, null]}, "highest_power_factor_over_relaxation_time_1e10_W_per_m_K2_s": {"300 K": 3.9, "600 K": 10, "900 K": 19}, "doping_at_that_power_factor_per_cm3": {"300 K": 2e+19, "600 K": 6e+19, "900 K": 7e+20}, "seebeck_coefficient_at_that_power_factor_microvolt_per_K": {"300 K": -133, "600 K": -137, "900 K": -69}, "with_a_coefficient_of_at_least_100_microvolt_per_K": {"highest_power_factor_over_relaxation_time_1e10_W_per_m_K2_s": {"900 K": 19}, "doping_at_that_power_factor_per_cm3": {"900 K": 1e+20}, "seebeck_coefficient_at_that_power_factor_microvolt_per_K": {"900 K": -132}}, "gap_of_these_bands_eV": 0.85}, "structure": {"cell": {"a": 4.631, "b": 17.309, "c": 7.39}, "sites": [["Ca", "4a", 0, 0.0254, 0], ["Ca", "4a", 0, 0.1987, 0.3209], ["Mg", "4a", 0, 0.4013, 0.1663], ["Sb", "4a", 0, 0.177, 0.767], ["Sb", "4a", 0, 0.4349, 0.7834]], "relaxed_in": "r²SCAN+rVV10", "starting_structure": "a calculated one from the Open Quantum Materials Database"}, "ground_state": {"method": "r²SCAN+rVV10", "program": "dft", "energy_above_hull_meV_per_atom": 0, "magnetic_order": "none"}, "notes_on_the_results": {"notes": ["The bands are r²SCAN's, corrected by a fit to HSE06's own levels at 42 k-points. Near the edges the fit misses a point that is left out of it by about 3 meV, on average.", "The bands have a gap of 0.85 eV, against a gap of 0.70 eV in r²SCAN with spin–orbit coupling.", "Within 0.3 eV of their bottom, the conduction bands have minima at the zone-boundary point k = (0, 1, 0) (one valley). Here k is in the reciprocal axes of the conventional cell. Valleys with a barrier of under 15 meV between them count as one. Where two bands cross, the interpolation can make the crossing look like a valley.", "The sums count the calculated bands' states within 1.2 eV of the band edges, with BoltzTraP2's limit on the Fermi function's argument (fd._FD_XMAX) set to 60. For the second set, our script finds the mean squared velocity at each energy in bins of 0.005 meV, on up to eight randomly shifted k-meshes.", "BoltzTraP2 interpolated the bands from 554 k-points that symmetry leaves distinct, and misses further points near the edges by about 1 meV. The crystal's lattice planes lie up to 8.7 Å apart, so each k-point near a band edge was put on a line of 16 across the zone, at right angles to those planes. As a check, the sums were repeated with lines of half as many, and with a Fourier series that is smoother from one line to the next, each time with other random shifts. That changes the given tables of Seebeck coefficients and conductivities by 4% or less, with a coefficient's size taken as at least 86 μV/K and at most 500. Any that it changes by over 5%, or doesn't give, is null, as is an axis's coefficient wherever its conductivity is. So is any mass or power factor that rests on one, or itself changes by over 10%, or whose best doping isn't settled.", "The undoped crystal's own electrons and holes change the coefficient by 10 μV/K or more up to 10¹⁸ per cm³ at 900 K, and the second set's often at heavier doping and lower temperature too. Those values hang on the gap, and on giving electrons and holes the same relaxation time.", "The undoped values hang on the gap, and the coefficient above all on the assumption that electrons and holes have the same relaxation time. At 600 K they hold only for a perfect crystal, since a real one's defects can outnumber so few carriers. At 300 K so few carriers cross the gap that they aren't given.", "A Seebeck coefficient is also null where the Fermi level would lie over 0.5 eV beyond the gap, which wasn't calculated.", "The highest power factor is sought among the dopings of 10¹⁷ to 10²¹ per cm³ that give the coefficient the carriers' own sign, and leave the Fermi level within 0.5 eV of the gap. At 900 K it is still rising at one of those limits. At 900 K its coefficient is under 100 μV/K in size, so the carriers' own conduction of heat would leave a poor thermoelectric."]}, "run_times": {"this_property": ["r²SCAN single point, 2 runs (10 atoms): 26 s (36 k-points) and 43 s (160 k-points) on 4 vCPUs (AMD EPYC).", "r²SCAN single point with band energies (10 atoms, 120 k-points, bands at 83 k-points): 11 s on 16 vCPUs (AMD EPYC).", "r²SCAN single point with band energies (10 atoms, 120 k-points, bands at 16 k-points): 37 s on 4 vCPUs (AMD EPYC).", "r²SCAN+SOC single point with band energies, 7 runs (10 atoms, 60 k-points): from 15 s (bands at 4 k-points) to 57 s (bands at 71 k-points) on 16 vCPUs (AMD EPYC), summing to 3.6 min.", "Gaussian-process model of a hybrid's correction to the bands, 3 runs: 1 to 2 s each on 4 vCPUs (AMD EPYC), summing to 5 s.", "HSE06+SOC single point with band energies, 4 runs (10 atoms, 36 k-points, light settings): from 91 s (bands at 6 k-points) to 97 s (bands at 9 k-points) on 32 vCPUs (AMD EPYC), summing to 6.2 min.", "r²SCAN+SOC single point with band energies, 3 runs (10 atoms, 60 k-points): from 3.6 min (bands at 120 k-points) to 3.7 min (bands at 119 k-points) on 16 vCPUs (Intel Xeon), summing to 11 min.", "BoltzTraP2, band interpolation and Boltzmann transport, 3 runs (10 atoms, 14 bands): from 26 s to 62 s (both of those: 554 irreducible k-points) on 4 vCPUs (AMD EPYC), summing to 2.2 min.", "BoltzTraP2, band interpolation and search for valleys (10 atoms, 14 bands, 201 irreducible k-points): 15 s on 4 vCPUs (AMD EPYC).", "Together these used 7.6 vCPU-hours."]}}